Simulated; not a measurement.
{"formula": "TlNiPu2S4", "space_group": "Cmcm", "property": "electric field gradients and quadrupole couplings", "method": {"name": "r²SCAN", "program": "dft", "known_error": "In our tests on 74 crystals, none a known magnet or with a U, 83 quadrupole couplings lay typically 10% from the measured ones, but small ones can be far off, and in four salts with nearly degenerate d orbitals Fe's Mössbauer splittings were mostly 1.6 to 3 times too large."}, "notes": ["The gradients are for atoms at rest. Vzz is the tensor's principal value of largest size. A coupling is the size of eQVzz/h, for the isotope's tabulated quadrupole moment Q (Stone, IAEA, INDC(NDS)-0833, 2021). A site's number counts its element's sites in the structure's order.", "Spin–orbit coupling is left out, which can move the gradients at and beside Tl and Pu. In our tests it moved some heavy elements' by next to nothing, and Bi's in Bi₂Se₃ by over half.", "We haven't compared a gradient at Tl with measurement, so the known error doesn't cover it.", "The gradients are those of the magnetic state, whose order, uneven filling of the orbitals or slight distortion can give a site a gradient or an asymmetry that the structure's symmetry forbids. Where it makes a site's atoms differ, the largest is given. An NQR line leaves out the hyperfine field of that order, which would split it.", "The remaining notes are on the crystal's structure and ground state.", "A partly filled 5f shell has several states in r²SCAN, and a calculation can end in one that is up to 0.1 eV per atom above the lowest, with another gap and another ranking of the magnetic orders. In our tests, r²SCAN's volumes for metals with moments on plutonium ran from 6% too small to 10% too large.", "The ground state's moments on plutonium are the spins alone, without the orbital moments that spin–orbit coupling brings. The real moments on plutonium, and their order, may be quite different, and in many such metals they vanish.", "DFT can miss strong correlation in the 5f bands of plutonium, so the real states at the Fermi level may be quite different.", "Without a U, r²SCAN can turn an insulating sulfide or selenide with moments into a metal, as r²SCAN did GaV₄S₈ in our tests, though most such metals had no gap in HSE06 either.", "r²SCAN can give a metal moments that are too large, or that the real one lacks, and can choose the wrong order."], "caution": "Some of these results are doubtful; see the notes after them.", "structure": {"cell": {"a": 3.982, "b": 13.968, "c": 13.562}, "sites": [["Tl", "4c", 0, 0.1048, 0.25], ["Ni", "4c", 0, 0.8395, 0.25], ["Pu", "8f", 0, 0.3662, 0.0582], ["S", "4a", 0, 0, 0], ["S", "4c", 0, 0.4206, 0.25], ["S", "8f", 0, 0.2583, 0.6158]], "relaxed_in": "r²SCAN", "starting_structure": "a calculated one from the Alexandria database"}, "values": {"sites": {"Tl": {"Vzz_1e21_V_per_m2": 3.76, "asymmetry": 0.38}, "Ni": {"Vzz_1e21_V_per_m2": null}, "Pu": {"Vzz_1e21_V_per_m2": null}, "S1": {"Vzz_1e21_V_per_m2": -0.44, "asymmetry": 0.18, "Vzz_axis": "at 51° to its shortest bond (to Pu)", "isotope": "33S", "quadrupole_coupling_size_MHz": 0.743, "highest_NQR_line_MHz": 0.374}, "S2": {"Vzz_1e21_V_per_m2": -5.39, "asymmetry": 0.5, "Vzz_axis": "along c", "isotope": "33S", "quadrupole_coupling_size_MHz": 9.05, "highest_NQR_line_MHz": 4.71}, "S3": {"Vzz_1e21_V_per_m2": 3.61, "asymmetry": 0.37, "Vzz_axis": "at 12° to its shortest bond (to Ni)", "isotope": "33S", "quadrupole_coupling_size_MHz": 6.06, "highest_NQR_line_MHz": 3.1}}}, "ground_state": {"method": "r²SCAN", "program": "dft", "energy_above_hull_meV_per_atom": 23, "magnetic_order": "antiferromagnetic"}, "notes_on_the_results": {"notes": ["In 10²¹ V/m², Vzz comes out as −2.18 (asymmetry 0.20) at Ni. That isn't given as a value, since it changes much with the k-points.", "In 10²¹ V/m², Vzz comes out as −10.7 (asymmetry 0.95) at Pu. That isn't given as a value, since the f shell may be partly filled, and this calculation can't be relied on for which of its orbitals are filled.", "At S1, a coarser mesh of k-points changes the gradient by 8%.", "By Löwdin's projections, S1's p orbital along the axis of Vzz holds 1.54 electrons, and the two across it 1.53 each on average; S2's p orbital along the axis of Vzz holds 1.57 electrons, and the two across it 1.52 each on average; S3's p orbital along the axis of Vzz holds 1.50 electrons, and the two across it 1.54 each on average. These counts move charge from anions to cations, so they compare only between sites with like neighbours, and to about 0.03 electron. In our tests an imbalance of under 0.2 electron followed the gradient poorly.", "At Tl, a coarser mesh of k-points may change the gradient by up to a quarter, or by 0.04 × 10²¹ V/m² where it is small.", "Where the asymmetry is near 1, Vzz's sign and axis say little.", "The remaining notes are on the crystal's structure and ground state.", "Spin–orbit coupling takes the ground state's density of states at the Fermi level from 0.34 to 0.53 per eV per atom. So large a change may come from a sharp peak, and is then unreliable."]}, "run_times": {"this_property": ["r²SCAN single point with electric field gradients, 2 runs (32 atoms, spin-polarised): 2.6 min (99 k-points) and 2.9 min (144 k-points) on 16 vCPUs (Intel Xeon).", "r²SCAN single point (32 atoms, 120 k-points, spin-polarised): 4.4 min on 16 vCPUs (Intel Xeon).", "Together these used 2.6 vCPU-hours."]}}